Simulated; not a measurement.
{"formula": "PbHfS3", "space_group": "Pnma", "property": "Seebeck coefficient against doping and temperature", "of": {"carriers": "electrons"}, "method": {"name": "Boltzmann equation at a constant relaxation time, on HSE06's bands with spin–orbit coupling, as our own script fitted them to its levels and r²SCAN's", "program": "The DFT code and BoltzTraP2 26.3.1", "known_error": "In our only tests with gaps over 1 eV in r²SCAN, on three oxides and TiCoSb, whose gaps reach 2.2 eV, it fell short of all 14 measured coefficients, typically by a third. Our checks add no k-points between the lines that a note describes, so a value can occasionally be off by several times what they show, above all where many bands cross near an edge, as in a supercell."}, "notes": ["Each mass is that of one parabolic band with as many electrons and the same conductivity or Seebeck coefficient.", "While one sign of carrier conducts, the coefficient depends on how the relaxation time changes with energy, and not on its length. The second set of values has scattering in proportion to the density of states, which in doped crystals missed measurements by more, nearly always falling short, and sometimes had the wrong sign.", "The highest power factor is sought among the dopings of 10¹⁷ to 10²¹ per cm³ that give the coefficient the carriers' own sign, and leave the Fermi level within 0.5 eV of the gap.", "Doping only moves the Fermi level in the static crystal's bands, which is crude at 10²¹ per cm³. Phonon drag and polarons are left out, and whether the crystal can be so doped or so heated isn't calculated."], "caution": "Some of these results are doubtful; see the notes after them.", "values": {"net_doping_per_cm3": [1e+18, 1e+19, 1e+20, 1e+21], "seebeck_coefficient_microvolt_per_K": {"300 K": [-551, -352, -158, -51], "600 K": [-630, -432, -238, -87], "900 K": [-681, -483, -288, -113]}, "seebeck_coefficient_with_scattering_by_density_of_states_microvolt_per_K": {"300 K": [-538, -340, -143, -19], "600 K": [-592, -393, -195, -51], "900 K": [-633, -434, -238, -77]}, "seebeck_coefficient_by_axis_microvolt_per_K": {"a": {"300 K": [-543, -345, -151, -28], "600 K": [-610, -412, -216, -57], "900 K": [-652, -454, -257, -81]}, "b": {"300 K": [-565, -367, -170, -68], "600 K": [-656, -458, -265, -108], "900 K": [-712, -514, -318, -134]}, "c": {"300 K": [null, null, null, -35], "600 K": [null, null, null, null], "900 K": [null, null, null, null]}}, "conductivity_over_relaxation_time_1e18_per_ohm_m_s": {"300 K": [0.035, 0.36, 3.6, 33], "600 K": [0.035, 0.35, 3.5, 32], "900 K": [0.033, 0.33, 3.3, 30]}, "conductivity_over_relaxation_time_by_axis_1e18_per_ohm_m_s": {"a": {"300 K": [0.067, 0.67, 6.5, 41], "600 K": [0.059, 0.59, 5.7, 38], "900 K": [0.05, 0.5, 4.9, 34]}, "b": {"300 K": [0.038, 0.39, 4.1, 56], "600 K": [0.044, 0.44, 4.6, 56], "900 K": [0.048, 0.48, 4.9, 54]}, "c": {"300 K": [null, null, null, 1.2], "600 K": [null, null, null, null], "900 K": [null, null, null, null]}}, "undoped_seebeck_coefficient_microvolt_per_K": {"900 K": -236}, "undoped_seebeck_coefficient_with_scattering_by_density_of_states_microvolt_per_K": {"900 K": -202}, "undoped_seebeck_coefficient_by_axis_microvolt_per_K": {"a": {"900 K": -379}, "b": {"900 K": -255}, "c": {"900 K": 1025}}, "undoped_conductivity_over_relaxation_time_1e18_per_ohm_m_s": {"900 K": 3.6e-05}, "undoped_conductivity_over_relaxation_time_by_axis_1e18_per_ohm_m_s": {"a": {"900 K": 5e-05}, "b": {"900 K": 5.2e-05}, "c": {"900 K": 6.4e-06}}, "undoped_carriers_of_each_sign_per_cm3": {"900 K": 640000000000000.0}, "fermi_level_above_the_conduction_band_bottom_eV": {"300 K": [-0.11, -0.05, 0.03, 0.23], "600 K": [-0.26, -0.14, -0.01, 0.21], "900 K": [-0.43, -0.26, -0.07, 0.2]}, "conductivity_mass_in_electron_masses": {"300 K": [0.79, 0.79, 0.79, 0.86], "600 K": [0.81, 0.81, 0.81, 0.89], "900 K": [0.85, 0.85, 0.86, 0.94]}, "seebeck_mass_in_electron_masses": {"300 K": [1.6, 1.5, 1.4, 1.7], "600 K": [1.4, 1.4, 1.4, 1.5], "900 K": [1.4, 1.4, 1.4, 1.4]}, "highest_power_factor_over_relaxation_time_1e10_W_per_m_K2_s": {"300 K": 8.9, "600 K": 26, "900 K": 42}, "doping_at_that_power_factor_per_cm3": {"300 K": 1e+20, "600 K": 6e+20, "900 K": 6e+20}, "seebeck_coefficient_at_that_power_factor_microvolt_per_K": {"300 K": -161, "600 K": -116, "900 K": -151}, "gap_of_these_bands_eV": 2.0}, "structure": {"cell": {"a": 9.181, "b": 3.765, "c": 14.055}, "sites": [["Pb", "4c", 0.0249, 0.25, 0.1734], ["Hf", "4c", 0.1644, 0.25, 0.5492], ["S", "4c", 0.0107, 0.25, 0.3961], ["S", "4c", 0.1725, 0.25, 0.9911], ["S", "4c", 0.2696, 0.25, 0.7131]], "relaxed_in": "r²SCAN", "starting_structure": "a measured one from the Crystallography Open Database"}, "ground_state": {"method": "r²SCAN", "program": "dft", "energy_above_hull_meV_per_atom": 0, "magnetic_order": "none"}, "notes_on_the_results": {"notes": ["The bands are r²SCAN's, corrected by a fit to HSE06's own levels at 48 k-points. Near the edges the fit misses a point that is left out of it by about 15 meV, on average.", "The bands have a gap of 2.00 eV, against a gap of 1.64 eV in r²SCAN with spin–orbit coupling.", "The sums count the calculated bands' states within 1.2 eV of the band edges, with BoltzTraP2's limit on the Fermi function's argument (fd._FD_XMAX) set to 60. For the second set, our script finds the mean squared velocity at each energy in bins of 0.005 meV, on up to eight randomly shifted k-meshes.", "BoltzTraP2 interpolated the bands from 682 k-points that symmetry leaves distinct, and misses further points near the edges by about 1 meV. The crystal's lattice planes lie up to 14.1 Å apart, so each k-point near a band edge was put on a line of 16 across the zone, at right angles to those planes. As a check, the sums were repeated with lines of half as many, and with a Fourier series that is smoother from one line to the next, each time with other random shifts. That changes the given tables of Seebeck coefficients and conductivities by 4% or less, with a coefficient's size taken as at least 86 μV/K and at most 500. Any that it changes by over 5%, or doesn't give, is null, as is an axis's coefficient wherever its conductivity is. So is any mass or power factor that rests on one, or itself changes by over 10%, or whose best doping isn't settled. The values along an axis are null wherever it conducts under 2% as well as the best, since the fit's errors of a few meV can exceed the bands' own dispersion along it.", "The undoped values hang on the gap, and the coefficient above all on the assumption that electrons and holes have the same relaxation time. At 900 K they hold only for a perfect crystal, since a real one's defects can outnumber so few carriers. At 300 and 600 K so few carriers cross the gap that they aren't given.", "The values without an axis are for grains of all orientations side by side. It can conduct under 5% as well along c as it does at best, so the coefficient there is of little use.", "The remaining notes are on the crystal's structure and ground state.", "Spin–orbit coupling narrows the gap in r²SCAN little, if at all. In our tests on such compounds of Pb, Bi or Po, that gap was typically 20 to 30% narrower than HSE06's, which may itself be too wide."]}, "run_times": {"this_property": ["r²SCAN+SOC single point with band energies, 8 runs (20 atoms, 20 k-points): from 24 s (bands at 24 k-points) to 90 s (bands at 47 k-points) on 16 vCPUs (Intel Xeon), summing to 7.8 min.", "Gaussian-process model of a hybrid's correction to the bands, 4 runs: 1 to 2 s each on 4 vCPUs (AMD EPYC), summing to 7 s.", "HSE06+SOC single point with band energies, 7 runs (20 atoms, 10 k-points, bands at 6 k-points, light settings): 2.7 to 3.5 min each on 32 vCPUs (Intel Xeon), summing to 22 min.", "r²SCAN+SOC single point with band energies, 7 runs (20 atoms, 20 k-points): from 2.4 min (bands at 65 k-points) to 3.7 min (bands at 66 k-points) on 16 vCPUs (Intel Xeon), summing to 21 min.", "BoltzTraP2, band interpolation and Boltzmann transport, 3 runs (20 atoms, 17 bands): from 16 s to 22 s (both of those: 682 irreducible k-points) on 4 vCPUs (AMD EPYC), summing to 58 s.", "Together these used 19 vCPU-hours."]}}